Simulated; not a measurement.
{"formula": "C10H14CoN8O2", "space_group": "C2/m", "property": "Bader charges", "method": {"name": "r²SCAN+rVV10, with Bader's analysis of the density", "program": "our DFT code", "known_error": "In our tests on over 100 crystals, our DFT code's and VASP's mean charges of an element differed by 0.01 e in the median, and by about 0.3 e at most, in perchlorates, where our DFT code's match a calculation with all the electrons."}, "notes": ["Sites are numbered by element in the order of the structure's list, and are given only where an element's atoms differ by 0.05 e or more.", "A Bader charge is not an oxidation state: in a salt it's usually smaller, and in an alloy it also counts how the atoms share the space.", "Our own script averages the atoms' charges, and gives any maximum of the density on a bond between two like atoms of a non-metal or metalloid to those atoms.", "The remaining notes are on the crystal's structure and ground state.", "Without a U, the gap in r²SCAN+rVV10 of a compound with moments on an open d shell can be several times too narrow.", "r²SCAN+rVV10 can choose the wrong magnetic order, or give one to a crystal that really has none."], "values": {"mean_charges_e": {"Co": 1.47, "C": 1.13, "O": -1.24, "N": -1.4, "H": 0.07}, "charges_of_unlike_sites_e": {"C1": 1.47, "C2": 0.34, "C3": 0.33, "C4": 1.75, "N1": -1.31, "N2": -1.51, "N3": -1.4, "H1": 0.13, "H2": 0.06, "H3": 0.05, "H4": 0.06, "H5": 0.06}, "mean_basin_volumes_Å3": {"Co": 8.8, "C": 8.1, "O": 15.7, "N": 16.4, "H": 6.5}}, "structure": {"cell": {"a": 12.808, "b": 7.33, "c": 8.014, "beta": 111.77}, "sites": [["Co", "2a", 0, 0, 0], ["C", "4i", 0.1796, 0, 0.3518], ["C", "4i", 0.1657, 0, 0.642], ["C", "4i", 0.3544, 0, 0.612], ["C", "8j", 0.1177, 0.3462, 0.9266], ["O", "4i", 0.0749, 0, 0.2796], ["N", "4i", 0.2323, 0, 0.5287], ["N", "4i", 0.3704, 0, 0.1437], ["N", "8j", 0.1091, 0.2011, 0.9806], ["H", "4i", 0.2334, 0, 0.2724], ["H", "4i", 0.2214, 0, 0.7823], ["H", "4i", 0.3895, 0, 0.5072], ["H", "8j", 0.1164, 0.3788, 0.3042], ["H", "8j", 0.1115, 0.1199, 0.615]], "relaxed_in": "r²SCAN+rVV10", "starting_structure": "a measured one from the Crystallography Open Database"}, "ground_state": {"method": "r²SCAN+rVV10", "program": "our DFT code", "energy_above_hull_meV_per_atom": 232, "magnetic_order": "antiferromagnetic"}, "notes_on_the_results": {"notes": ["The remaining notes are on the crystal's structure and ground state.", "Its volume ends 6% smaller than in the measured structure from which it began. The calculation leaves out thermal and zero-point expansion."]}, "run_times": {"this_property": ["Our DFT code, r²SCAN+rVV10 single point with Bader charges (70 atoms, 72 k-points, spin-polarised): 1.9 min on 16 vCPUs (AMD EPYC)."]}}